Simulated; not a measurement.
{"formula": "KBeF3", "space_group": "P2_12_12_1", "property": "relaxed structure and formation energy", "method": {"name": "r²SCAN", "program": "dft", "known_error": "On oxides and halides in our tests, it missed measured formation enthalpies by 0.07 eV per atom and volumes by 1% on average. Its competing phases and elements may have used any of our builds. Put on one zero, their energies agreed within 0.13 meV per atom in nine of ten, but about one magnetic run in fifty ended in another state."}, "notes": ["A learned potential took the relaxation's first steps, and DFT finished it. No distortion of lower symmetry was looked for, except any that an order of spins or orbitals brings, so the crystal may be unstable against one.", "The hull is built from a list of measured and predicted phases of these elements, in the same method. Most of those were relaxed by a learned potential and then loosely by DFT, which in a few left the potential's cell as it was.", "A label such as F1 counts that element's sites, in the structure's order.", "The formation energy is relative to bcc K, hcp Be and F₂ molecules.", "The relaxed crystal is itself among the listed phases, one from the Materials Project.", "The gap of a halide in r²SCAN is typically 25 to 35% too narrow, by our tests."], "caution": "Some of these results are doubtful; see the notes after them.", "values": {"formation_energy_eV_per_atom": -3.383, "energy_above_hull_meV_per_atom": 0, "cohesive_energy_eV_per_atom": 4.84, "band_gap_eV": 8.03, "gap_is_direct": false, "least_direct_gap_eV": 8.05, "density_g_per_cm3": 2.4, "volume_Å3_per_atom": 14.52, "magnetic_order": "none", "dimensions_of_bonding": 3, "is_polar": false, "nearest_neighbours_Å": {"Be–F": 1.51, "K–F": 2.61}, "neighbours": {"K": "8 F at 2.61 to 3.14 Å [1 more F at 3.45 Å]", "Be": "4 F (2 at 1.51, 1 at 1.59 and 1 at 1.60 Å) [BeF₄ tetrahedron, angles 103 to 117°]", "F1": "2 Be at 1.59 and 1.60 Å (127° apart) and 2 K at 2.82 and 3.14 Å", "F2": "1 Be at 1.51 Å and 3 K (1 at 2.61, 1 at 2.75 and 1 at 2.80 Å)", "F3": "1 Be at 1.51 Å and 3 K (1 at 2.64, 1 at 2.71 and 1 at 2.88 Å)"}, "shortest_distances_of_other_pairs_Å": {"Be–Be": 2.85, "K–Be": 3.31}, "lowest_mixture_of_other_formulas": [{"formula": "KBe2F5", "space_group": "C2", "share_of_atoms": 0.533, "formation_energy_eV_per_atom": -3.43, "structure_is_by_analogy": true}, {"formula": "K2BeF4", "space_group": "Pnma", "share_of_atoms": 0.467, "formation_energy_eV_per_atom": -3.322, "structure_is_from": "the Materials Project"}], "energy_above_that_mixture_meV_per_atom": -3}, "structure": {"cell": {"a": 4.463, "b": 5.442, "c": 11.956}, "sites": [["K", "4a", 0.2252, 0.1843, 0.3593], ["Be", "4a", 0.1607, 0.7976, 0.5711], ["F", "4a", 0.1892, 0.2834, 0.9558], ["F", "4a", 0.2318, 0.6146, 0.6621], ["F", "4a", 0.2346, 0.0641, 0.5939]], "relaxed_in": "r²SCAN", "before_relaxation": {"source": "a calculated one from the Materials Project", "space_group": "P2_12_12_1", "cell": {"a": 4.454, "b": 5.416, "c": 11.987}, "sites": [["K", "4a", 0.2215, 0.183, 0.3596], ["Be", "4a", 0.1573, 0.7998, 0.5705], ["F", "4a", 0.1942, 0.2854, 0.9556], ["F", "4a", 0.23, 0.6188, 0.663], ["F", "4a", 0.2319, 0.0694, 0.591]]}}, "notes_on_the_results": {"notes": ["Through its 4 F, Be shares corners with 2 Be (Be–F–Be 127°). That count leaves out K.", "Another structure of this formula, one built by analogy with a form of CsBeF₃, in space group Pnma, lies 3 meV per atom above the crystal, which counts as a tie, and has nearly the same volume.", "No moments survive from a start with parallel spins.", "The band gap is indirect, from a point near k = (0.43, 0, 0) to Γ. The least direct gap lies at Γ. Here k is in the reciprocal axes of the conventional cell."]}, "run_times": {"relaxation_and_ground_state": ["r²SCAN single point, 2 runs (20 atoms): 25 s (40 k-points, spin-polarised) and 26 s (140 k-points) on 4 vCPUs (AMD EPYC).", "r²SCAN relaxation (20 atoms, 40 k-points, 5 steps): 8 s on 16 vCPUs (AMD EPYC).", "r²SCAN single point with band energies (20 atoms, 40 k-points, bands at 67 k-points): 11 s on 16 vCPUs (AMD EPYC).", "r²SCAN single point with band energies (20 atoms, 40 k-points, bands at 12 k-points): 20 s on 4 vCPUs (AMD EPYC).", "Together these used 9.8 vCPU-minutes."]}}